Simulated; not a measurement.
{"formula": "C15H17FN2O2", "space_group": "P-1", "property": "electric field gradients and quadrupole couplings", "method": {"name": "r²SCAN+rVV10", "program": "dft", "known_error": "In our tests on 74 crystals, 83 quadrupole couplings of various elements lay typically 10% from the measured ones, and within 25% four times in five, though small ones can be far off."}, "notes": ["The gradients are for atoms at rest. Vzz is the tensor's principal value of largest size. A coupling is the size of eQVzz/h, for the isotope's tabulated quadrupole moment Q (Stone, IAEA, INDC(NDS)-0833, 2021). A site's number counts its element's sites in the structure's order.", "Our tests had no ²H, and no ¹⁴N in a molecule. Where water or a CH₃, NH₃ or NH₄ group turns, a measured coupling is an average, and can be far smaller.", "The remaining notes are on the crystal's structure and ground state.", "In a crystal of molecules, the gap in r²SCAN+rVV10 was typically 35 to 45% narrower than by G₀W₀ in our tests."], "caution": "Some of these results are doubtful; see the notes after them.", "structure": {"cell": {"a": 9.324, "b": 9.333, "c": 9.453, "alpha": 112.16, "beta": 92.31, "gamma": 117.78}, "sites": [["C", "2i", 0.0132, 0.1465, 0.4316], ["C", "2i", 0.0093, 0.7965, 0.9791], ["C", "2i", 0.0413, 0.6946, 0.3262], ["C", "2i", 0.0706, 0.2757, 0.5929], ["C", "2i", 0.1576, 0.9482, 0.6462], ["C", "2i", 0.172, 0.3383, 0.1121], ["C", "2i", 0.1583, 0.1436, 0.3878], ["C", "2i", 0.1666, 0.0316, 0.2369], ["C", "2i", 0.209, 0.7875, 0.4033], ["C", "2i", 0.2658, 0.9132, 0.5633], ["C", "2i", 0.2944, 0.2665, 0.5214], ["C", "2i", 0.3118, 0.7022, 0.7676], ["C", "2i", 0.3717, 0.6261, 0.8521], ["C", "2i", 0.4754, 0.7513, 0.0188], ["C", "2i", 0.4709, 0.3127, 0.5501], ["H", "2i", 0.0744, 0.7299, 0.9938], ["H", "2i", 0.0765, 0.8812, 0.922], ["H", "2i", 0.1777, 0.4236, 0.2318], ["H", "2i", 0.2039, 0.05, 0.768], ["H", "2i", 0.2389, 0.2711, 0.1216], ["H", "2i", 0.2362, 0.4237, 0.055], ["H", "2i", 0.2253, 0.7374, 0.8239], ["H", "2i", 0.25, 0.6117, 0.6425], ["H", "2i", 0.2942, 0.7638, 0.337], ["H", "2i", 0.3984, 0.9861, 0.6223], ["H", "2i", 0.402, 0.7984, 0.0892], ["H", "2i", 0.4205, 0.8279, 0.7809], ["H", "2i", 0.4167, 0.1286, 0.9789], ["H", "2i", 0.4435, 0.5549, 0.445], ["H", "2i", 0.4832, 0.2109, 0.4561], ["H", "2i", 0.5179, 0.6858, 0.0693], ["H", "2i", 0.51, 0.3222, 0.6653], ["O", "2i", 0.0129, 0.9124, 0.1341], ["O", "2i", 0.2939, 0.0395, 0.2012], ["N", "2i", 0.2412, 0.3476, 0.6415], ["N", "2i", 0.3451, 0.4645, 0.7966], ["F", "2i", 0.0125, 0.4226, 0.8295]], "relaxed_in": "r²SCAN+rVV10", "starting_structure": "a measured one from the Crystallography Open Database"}, "values": {"sites": {"C1": {"Vzz_1e21_V_per_m2": 1.97, "asymmetry": 0.5}, "C2": {"Vzz_1e21_V_per_m2": 4.75, "asymmetry": 0.11}, "C3": {"Vzz_1e21_V_per_m2": 4.33, "asymmetry": 0.75}, "C4": {"Vzz_1e21_V_per_m2": -2.09, "asymmetry": 0.83}, "C5": {"Vzz_1e21_V_per_m2": 2.34, "asymmetry": 0.29}, "C6": {"Vzz_1e21_V_per_m2": 0.61, "asymmetry": 0.45}, "C7": {"Vzz_1e21_V_per_m2": 0.3, "asymmetry": 0.66}, "C8": {"Vzz_1e21_V_per_m2": -3.26, "asymmetry": 0.8}, "C9": {"Vzz_1e21_V_per_m2": 1.69, "asymmetry": 0.33}, "C10": {"Vzz_1e21_V_per_m2": 2.32, "asymmetry": 0.26}, "C11": {"Vzz_1e21_V_per_m2": -2.77, "asymmetry": 0.3}, "C12": {"Vzz_1e21_V_per_m2": 0.95, "asymmetry": 0.46}, "C13": {"Vzz_1e21_V_per_m2": 4.51, "asymmetry": 0.19}, "C14": {"Vzz_1e21_V_per_m2": 0.84, "asymmetry": 0.78}, "C15": {"Vzz_1e21_V_per_m2": 1.11, "asymmetry": 0.79}, "H1": {"Vzz_1e21_V_per_m2": 2.72, "asymmetry": 0.08, "isotope": "2H", "quadrupole_coupling_size_MHz": 0.188, "highest_NQR_line_MHz": 0.145}, "H2": {"Vzz_1e21_V_per_m2": 2.67, "asymmetry": 0.08, "isotope": "2H", "quadrupole_coupling_size_MHz": 0.185, "highest_NQR_line_MHz": 0.142}, "H3": {"Vzz_1e21_V_per_m2": 2.82, "asymmetry": 0.03, "isotope": "2H", "quadrupole_coupling_size_MHz": 0.195, "highest_NQR_line_MHz": 0.148}, "H4": {"Vzz_1e21_V_per_m2": 2.93, "asymmetry": 0.06, "isotope": "2H", "quadrupole_coupling_size_MHz": 0.202, "highest_NQR_line_MHz": 0.155}, "H5": {"Vzz_1e21_V_per_m2": 2.8, "asymmetry": 0.03, "isotope": "2H", "quadrupole_coupling_size_MHz": 0.193, "highest_NQR_line_MHz": 0.146}, "H6": {"Vzz_1e21_V_per_m2": 2.79, "asymmetry": 0.03, "isotope": "2H", "quadrupole_coupling_size_MHz": 0.193, "highest_NQR_line_MHz": 0.146}, "H7": {"Vzz_1e21_V_per_m2": 2.82, "asymmetry": 0.03, "isotope": "2H", "quadrupole_coupling_size_MHz": 0.195, "highest_NQR_line_MHz": 0.148}, "H8": {"Vzz_1e21_V_per_m2": 2.84, "asymmetry": 0.03, "isotope": "2H", "quadrupole_coupling_size_MHz": 0.196, "highest_NQR_line_MHz": 0.149}, "H9": {"Vzz_1e21_V_per_m2": 2.96, "asymmetry": 0.08, "isotope": "2H", "quadrupole_coupling_size_MHz": 0.204, "highest_NQR_line_MHz": 0.157}, "H10": {"Vzz_1e21_V_per_m2": 2.91, "asymmetry": 0.07, "isotope": "2H", "quadrupole_coupling_size_MHz": 0.201, "highest_NQR_line_MHz": 0.154}, "H11": {"Vzz_1e21_V_per_m2": 2.71, "asymmetry": 0.04, "isotope": "2H", "quadrupole_coupling_size_MHz": 0.187, "highest_NQR_line_MHz": 0.142}, "H12": {"Vzz_1e21_V_per_m2": 2.73, "asymmetry": 0.04, "isotope": "2H", "quadrupole_coupling_size_MHz": 0.189, "highest_NQR_line_MHz": 0.144}, "H13": {"Vzz_1e21_V_per_m2": 2.73, "asymmetry": 0.03, "isotope": "2H", "quadrupole_coupling_size_MHz": 0.188, "highest_NQR_line_MHz": 0.143}, "H14": {"Vzz_1e21_V_per_m2": 2.76, "asymmetry": 0.04, "isotope": "2H", "quadrupole_coupling_size_MHz": 0.191, "highest_NQR_line_MHz": 0.145}, "H15": {"Vzz_1e21_V_per_m2": 2.83, "asymmetry": 0.02, "isotope": "2H", "quadrupole_coupling_size_MHz": 0.196, "highest_NQR_line_MHz": 0.148}, "H16": {"Vzz_1e21_V_per_m2": 2.72, "asymmetry": 0.03, "isotope": "2H", "quadrupole_coupling_size_MHz": 0.188, "highest_NQR_line_MHz": 0.142}, "H17": {"Vzz_1e21_V_per_m2": 2.79, "asymmetry": 0.04, "isotope": "2H", "quadrupole_coupling_size_MHz": 0.193, "highest_NQR_line_MHz": 0.147}, "O1": {"Vzz_1e21_V_per_m2": 15.3, "asymmetry": 0.43, "isotope": "17O", "quadrupole_coupling_size_MHz": 9.48, "highest_NQR_line_MHz": 2.75}, "O2": {"Vzz_1e21_V_per_m2": -14.1, "asymmetry": 0.23, "isotope": "17O", "quadrupole_coupling_size_MHz": 8.74, "highest_NQR_line_MHz": 2.6}, "N1": {"Vzz_1e21_V_per_m2": -8.12, "asymmetry": 0.49, "Vzz_axis": "at 85° to its shortest bond (to C)", "isotope": "14N", "quadrupole_coupling_size_MHz": 4.01, "highest_NQR_line_MHz": 3.5}, "N2": {"Vzz_1e21_V_per_m2": 9.22, "asymmetry": 0.96, "Vzz_axis": "at 52° to its shortest bond (to C)", "isotope": "14N", "quadrupole_coupling_size_MHz": 4.56, "highest_NQR_line_MHz": 4.51}, "F": {"Vzz_1e21_V_per_m2": 27.8, "asymmetry": 0.15}}}, "ground_state": {"method": "r²SCAN+rVV10", "program": "dft", "energy_above_hull_meV_per_atom": 220, "magnetic_order": "none"}, "notes_on_the_results": {"notes": ["By Löwdin's projections, N1's p orbital along the axis of Vzz holds 1.51 electrons, and the two across it 1.14 each on average; N2's p orbital along the axis of Vzz holds 0.97 electrons, and the two across it 1.41 each on average. These counts move charge from anions to cations, so they compare only between sites with like neighbours, and to about 0.03 electron. In our tests such counts followed large changes of a gradient, but not always those of about 10%.", "Where the asymmetry is near 1, Vzz's sign and axis say little.", "The remaining notes are on the crystal's structure and ground state.", "Its volume ends 9% smaller than in the measured structure from which it began. The calculation leaves out thermal and zero-point expansion."]}, "run_times": {"this_property": ["r²SCAN+rVV10 single point with electric field gradients (74 atoms, 4×4×4 k-mesh): 21 s on 16 vCPUs (AMD EPYC).", "r²SCAN+rVV10 single point (74 atoms, 4×4×4 k-mesh): 97 s on 16 vCPUs (Intel Xeon).", "Together these used 31 vCPU-minutes."]}}